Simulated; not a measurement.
{"formula": "SrHgSiS4", "space_group": "Ama2", "property": "electric field gradients and quadrupole couplings", "method": {"name": "r²SCAN+rVV10", "program": "dft", "known_error": "These runs use's own PAW data, which differ from the ground state's."}, "notes": ["The gradients are for atoms at rest. Vzz is the tensor's principal value of largest size. A coupling is the size of eQVzz/h, for the isotope's tabulated quadrupole moment Q (Stone, IAEA, INDC(NDS)-0833, 2021). A site's number counts its element's sites in the structure's order.", "Spin–orbit coupling is left out, which can move the gradients at and beside Hg. In our tests it moved some heavy elements' by next to nothing, and Bi's in Bi₂Se₃ by over half.", "We haven't compared a gradient at Hg with measurement, so the known error doesn't cover it.", "The remaining notes are on the crystal's structure and ground state.", "The gap in r²SCAN+rVV10 is typically 20 to 30% too narrow, by our tests."], "caution": "Some of these results are doubtful; see the notes after them.", "structure": {"cell": {"a": 10.273, "b": 10.185, "c": 6.376}, "sites": [["Sr", "4a", 0, 0, 0], ["Hg", "4b", 0.25, 0.1717, 0.4449], ["Si", "4b", 0.25, 0.2846, 0.9836], ["S", "4b", 0.25, 0.1023, 0.8097], ["S", "4b", 0.25, 0.4338, 0.7549], ["S", "8c", 0.0828, 0.2776, 0.1825]], "relaxed_in": "r²SCAN+rVV10", "starting_structure": "a calculated one, made by putting other elements into a structure from the Materials Project or the Crystallography Open Database and relaxing it with the learned potential PET-OMat"}, "values": {"sites": {"Sr": {"Vzz_1e21_V_per_m2": -3.43, "asymmetry": 0.7, "isotope": "87Sr", "quadrupole_coupling_size_MHz": 25.3, "highest_NQR_line_MHz": 4.04}, "Hg": {"Vzz_1e21_V_per_m2": -27.2, "asymmetry": 0.17, "Vzz_axis": "towards a neighbouring S", "isotope": "201Hg", "quadrupole_coupling_size_MHz": 254, "highest_NQR_line_MHz": 128}, "Si": {"Vzz_1e21_V_per_m2": -1.16, "asymmetry": 0.99}, "S1": {"Vzz_1e21_V_per_m2": -11.8, "asymmetry": 0.84, "isotope": "33S", "quadrupole_coupling_size_MHz": 19.7, "highest_NQR_line_MHz": 11.0}, "S2": {"Vzz_1e21_V_per_m2": 9.62, "asymmetry": 0.6, "isotope": "33S", "quadrupole_coupling_size_MHz": 16.1, "highest_NQR_line_MHz": 8.54}, "S3": {"Vzz_1e21_V_per_m2": -9.15, "asymmetry": 0.88, "isotope": "33S", "quadrupole_coupling_size_MHz": 15.4, "highest_NQR_line_MHz": 8.61}}}, "ground_state": {"method": "r²SCAN+rVV10", "program": "dft", "energy_above_hull_meV_per_atom": 0, "magnetic_order": "none"}, "notes_on_the_results": {"notes": ["Where the asymmetry is near 1, Vzz's sign and axis say little."]}, "run_times": {"this_property": ["r²SCAN+rVV10 single point with electric field gradients (14 atoms, 108 k-points): 27 s on 4 vCPUs (Intel Xeon)."]}}